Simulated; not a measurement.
{"material": "amorphous SiTe", "nominal_atomic_percent": {"Si": 50.0, "Te": 50.0}, "how_its_cells_were_made": "A learned potential (a NEP) cooled 6 melts of about 100 atoms (starting temperature 1200 K) at 0.7 K/ps, under 0.3 GPa, and another, PET-MAD, annealed them. VASP, in r²SCAN+rVV10 without spin, then relaxed each glass's atoms and volume at 0 K. The melts were cooled under a load, which was chosen to bring six trial glasses near their measured densities. So fast a quench leaves more disorder than a real glass has, and the composition may really crystallise or unmix.", "cell": "Number 5 of 6. One cell's values scatter about the glass's.", "atoms_in_the_cell": {"Si": 50, "Te": 50}, "structure": {"method": "A learned potential's quench, last relaxed in r²SCAN+rVV10 by our DFT code.", "cubic_cell_side_angstrom": 14.661, "positions_angstrom": {"Si": [[3.79, 2.91, 0.44], [0.17, 5.79, 9.85], [11.63, 1.06, 8.24], [9.58, 3.06, 11.1], [5.33, 12.77, 11.02], [4.65, 1.56, 2.13], [5.32, 7.76, 5.17], [4.11, 8.87, 6.86], [1.64, 3.68, 1.13], [0.08, 4.04, 5.36], [9.2, 8.17, 2.09], [3.57, 2.44, 4.07], [5.86, 4.1, 0.61], [4.36, 11.45, 14.5], [3.03, 0.37, 5.03], [8.14, 0.25, 9.24], [12.85, 4.53, 9.59], [10.43, 1.42, 6.26], [12.3, 7.1, 12.09], [9.18, 4.79, 9.59], [10.22, 1.05, 10.12], [6.81, 4.49, 13.14], [12.38, 4.78, 11.87], [1.69, 3.77, 3.54], [14.46, 2.69, 14.66], [7.52, 2.53, 12.0], [11.29, 14.65, 4.58], [6.31, 6.02, 1.86], [4.12, 14.01, 1.7], [12.59, 3.65, 4.5], [0.64, 2.63, 7.19], [0.46, 6.3, 6.18], [8.53, 7.89, 14.48], [10.4, 8.26, 11.23], [10.44, 4.15, 12.97], [8.78, 5.84, 13.25], [2.61, 5.9, 3.11], [12.57, 3.17, 1.31], [10.99, 11.3, 3.65], [5.28, 0.14, 12.28], [8.75, 6.6, 11.01], [1.72, 5.95, 8.11], [4.86, 5.98, 3.75], [4.26, 12.13, 7.27], [13.48, 2.45, 8.71], [13.49, 14.23, 12.08], [13.14, 13.8, 5.64], [8.08, 9.02, 4.08], [14.28, 3.61, 12.53], [13.39, 9.36, 8.88]], "Te": [[3.16, 7.8, 8.94], [5.09, 10.55, 12.27], [9.98, 13.5, 2.75], [9.52, 10.52, 5.51], [8.3, 0.19, 6.71], [1.95, 6.19, 0.69], [12.28, 13.33, 8.06], [0.44, 10.37, 14.37], [13.39, 11.63, 4.38], [7.54, 0.37, 13.36], [3.23, 13.66, 13.97], [3.49, 13.37, 9.37], [2.02, 13.7, 3.08], [13.07, 1.45, 3.24], [6.53, 7.61, 10.49], [3.68, 2.26, 12.63], [11.18, 5.91, 8.4], [9.41, 9.77, 13.02], [1.53, 5.06, 11.88], [11.42, 9.39, 2.0], [1.37, 0.22, 6.91], [2.7, 3.61, 8.26], [1.41, 7.74, 4.35], [11.01, 10.0, 9.48], [5.67, 9.82, 3.75], [7.55, 4.06, 7.94], [10.25, 3.77, 5.45], [12.64, 5.33, 2.6], [0.42, 11.17, 8.91], [7.05, 2.27, 2.01], [0.03, 1.56, 10.86], [0.12, 11.95, 11.82], [5.19, 5.34, 11.37], [5.93, 10.35, 7.87], [5.99, 7.87, 0.12], [5.25, 3.95, 5.22], [14.29, 0.15, 14.48], [10.98, 13.95, 11.79], [7.7, 7.26, 5.89], [7.66, 12.54, 10.0], [2.76, 10.03, 1.19], [8.79, 5.65, 2.44], [6.11, 12.44, 1.42], [6.09, 1.67, 10.02], [5.18, 13.88, 5.65], [2.59, 10.71, 5.98], [12.78, 7.04, 14.46], [13.3, 8.08, 6.65], [14.36, 8.08, 10.88], [10.55, 2.37, 0.09]]}}, "density": {"method": "The volume that VASP's r²SCAN+rVV10 gave after the learned potential's quench.", "known_error": "It was about 4% under the measured density in 32 chalcogenide glasses and films.", "g_per_cm3": 4.1}, "thermal_conductivity": {"method": "Calculated by the harmonic theory of Allen and Feldman, in r²SCAN+rVV10 without spin, by our plane-wave PAW DFT code. That relaxed the cell's atoms again at its volume, to 0.003 eV/Å, and found its force constants by perturbation theory, at 300 eV and Γ. They were interpolated to 4×4×4 wavevectors, with the long-ranged forces of the Born charges. A mode's diffusivity sums its couplings to the others by the heat flux, and we gave that sum's delta function a Gaussian's standard deviation of 0.48 meV, which is four spacings of the lower half of the modes. The modes have Bose–Einstein statistics, and the structure is frozen at every temperature. Anharmonicity, the long free paths of sound waves, any electrons' heat and a film's interfaces are left out.", "known_error": "It usually reads low, and it failed its check on changes. For about 35 chalcogenide glasses and films at room temperature, it gave a median of about 0.75 of the measured value, and 0.6 to 1.15 for eight in ten. Most bulk selenides read about 0.7, as did Ge₂Sb₂Te₅, the best-measured film, while one laboratory's films and two Te-rich glasses mostly read high. It followed the changes among bulk Ge–Ga–Se glasses, but among like tellurides it did worse than assuming none. Other temperatures are unchecked, and many such glasses soften or crystallise below 600 K.", "at_300_k_w_per_m_k": 0.161, "along_x_y_and_z_at_300_k_w_per_m_k": [0.141, 0.145, 0.196], "by_temperature_w_per_m_k": {"100 K": 0.134, "150 K": 0.147, "200 K": 0.154, "250 K": 0.158, "300 K": 0.161, "400 K": 0.163, "500 K": 0.165, "600 K": 0.166}}, "dielectric_response": {"method": "Perturbation theory in r²SCAN+rVV10 by our DFT code, on one shifted k-point, with the ions' part from the harmonic modes at Γ. One soft mode can dominate that part in a cell.", "known_error": "These weren't checked against measurements, and defect levels in a quenched cell's gap can inflate them. In 99 chalcogenide cells the electronic constant was a median 6% above that of a method in VASP, and the static one 9%. In this cell, the program warned that the k-points may be too few for this response.", "electronic_dielectric_constant": 10.8, "static_dielectric_constant": 14.5, "mean_born_charges_e": {"Si": 1.02, "Te": -1.02}}, "run_times": ["r²SCAN+rVV10 relaxation, perturbation theory with a field and Allen–Feldman sums in our DFT code (100 atoms): 828 s on 16 vCPUs (AMD EPYC)."]}